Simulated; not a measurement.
{"formula": "Ca2Mg3Ir", "space_group": "P6_3/mmc", "property": "Bader charges", "method": {"name": "r²SCAN, with Bader's analysis of the density", "program": "our DFT code", "known_error": "In our tests on over 100 crystals, our DFT code's and VASP's mean charges of an element differed by 0.01 e in the median, and by about 0.3 e at most, in perchlorates, where our DFT code's match a calculation with all the electrons."}, "notes": ["A Bader charge is not an oxidation state: in a salt it's usually smaller, and in an alloy it also counts how the atoms share the space.", "Our own script averages the atoms' charges, and gives any maximum of the density on a bond between two like atoms of a non-metal or metalloid to those atoms.", "Electrons between the atoms, as in an electride, count as an atom's unless the density has a maximum there.", "The values leave out spin–orbit coupling."], "caution": "Some of these results are doubtful; see the notes after them.", "structure": {"cell": {"a": 5.927, "c": 9.17}, "sites": [["Ca", "4f", "1/3", "2/3", 0.0508], ["Mg", "6h", 0.8426, 0.6852, 0.25], ["Ir", "2a", 0, 0, 0]], "relaxed_in": "r²SCAN", "starting_structure": "a calculated one from the Open Quantum Materials Database"}, "values": {"mean_charges_e": {"Ca": 1.26, "Mg": null, "Ir": -4.22}, "mean_basin_volumes_Å3": {"Ca": 16.2, "Mg": 15.5, "Ir": 55.9}, "electrons_outside_the_atoms_per_formula_unit": null}, "ground_state": {"method": "r²SCAN", "program": "our DFT code", "energy_above_hull_meV_per_atom": 70, "magnetic_order": "none"}, "notes_on_the_results": {"notes": ["The density has maxima away from the nuclei, whose 0.43 electrons per formula unit belong to no atom.", "Some are so faint that a small change of the density could remove them. Mg has +0.71 e with them and about +0.56 without, so its charge is not settled.", "The basins leave out 3% of the cell, where the density is under 0.001 electrons per bohr³ or belongs to no atom."]}, "run_times": {"this_property": ["Our DFT code, r²SCAN single point with Bader charges (12 atoms, 486 k-points): 30 s on 4 vCPUs (AMD EPYC)."]}}